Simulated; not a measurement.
{"formula": "PaTcH5", "space_group": "Immm", "property": "orbital make-up of the electronic states", "method": {"name": "r²SCAN, with Löwdin's projections of the states", "program": "our DFT code", "known_error": "In our tests on 61 crystals, our DFT code and VASP agreed within 0.05 eV on a centre and 1 point on a share nine times in ten, but another choice of orbitals often changes a share by 10 to 60% of itself, and typically moves a centre by 0.1 eV, or by 0.3 for an early metal's d and 0.7 for a metal's p."}, "notes": ["Our DFT code projects the states on free atoms' orbitals, made orthogonal by Löwdin's method, and our own script averages over energy, so counts and shares are approximate.", "A shell's centre is the mean energy of the middle 80% of its filled states, over all its element's atoms, and its marks are the means around their 10% and 90% points. Its count includes its share of the bonds, so a formally empty shell has one too.", "Energies are from the Fermi level, and states are counted down to −12 eV, or −17 for Pa 6d. A shell may have gaps between its marks, so its centre is a mean and needn't be a level. Weight in a distant band can pull a mark far out, and the centre too.", "In reality the 5f states of Pa are much changed by spin–orbit coupling and by correlation, which are left out, so their figures are only a rough guide.", "Densities of states are of both spins, and are converged to about 5%, except beside narrow peaks and in dips. Those at the Fermi level are averaged over about 0.1 eV, so beside a steep edge they take in its tail.", "The rest of the states lies in shells that aren't named, such as most elements' outer s, or in no orbital, as between the atoms. Most metals' empty p shells aren't projected on, so their neighbours' counts and shares take in part of that weight.", "The d shell of Pa is wide enough to take in part of the neighbours' states, so its weight in the filled states and at the Fermi level can be too high.", "The remaining notes are on the crystal's structure and ground state.", "Few compounds of Pa have been made, so a missing competing phase is likelier than usual.", "A partly filled 5f shell has several states in r²SCAN, and a calculation can end in one that is up to 0.1 eV per atom above the lowest, with another gap and another ranking of the magnetic orders. In our tests, r²SCAN's volumes for metals with moments on uranium, plutonium or americium ran from 6% too small to 15% too large.", "The ground state's moments on protactinium are the spins alone, without the orbital moments that spin–orbit coupling brings. The real moments on protactinium, and their order, may be quite different, and in many such metals they vanish.", "DFT can miss strong correlation in the 5f bands of protactinium, so the real states at the Fermi level may be quite different."], "caution": "The crystal's structure or ground state is in some doubt; see the notes after the results.", "structure": {"cell": {"a": 3.873, "b": 4.62, "c": 6.577}, "sites": [["Pa", "2a", 0, 0, 0], ["Tc", "2c", 0.5, 0.5, 0], ["H", "2d", 0.5, 0, 0.5], ["H", "8l", 0, 0.2803, 0.325]], "relaxed_in": "r²SCAN", "starting_structure": "a calculated one from the Alexandria database"}, "values": {"filled_shells": {"Pa 6d": {"electrons_per_atom": 2.6, "centre_eV": -5.13, "lower_mark_eV": -7.6, "upper_mark_eV": -2.1}, "Pa 5f": {"electrons_per_atom": 1.8, "centre_eV": -2.02, "lower_mark_eV": -5.3, "upper_mark_eV": -0.3}, "Tc 4d": {"electrons_per_atom": 6.2, "centre_eV": -2.79, "lower_mark_eV": -6.9, "upper_mark_eV": -1.3}, "H 1s": {"electrons_per_atom": 1.0, "centre_eV": -5.76, "lower_mark_eV": -7.8, "upper_mark_eV": -3.2}}, "states_at_the_fermi_level_per_eV_per_atom": 0.19, "mean_states_per_eV_per_atom_in_ranges_from_the_fermi_level": {"−1.5 to 0 eV": 0.15, "−0.3 to 0 eV": 0.13, "0 to 0.3 eV": 0.48, "0 to 1.5 eV": 1.24}, "shares_at_the_fermi_level_percent": {"Pa 5f": 77, "Tc 4d": 12, "Pa 6d": 7, "H 1s": 2, "the rest": 2}, "states_at_the_fermi_level_per_eV_per_atom_of_its_element": {"Pa 6d": 0.093, "Pa 5f": 1.03, "Tc 4d": 0.16, "H 1s": 0.007}}, "ground_state": {"method": "r²SCAN", "program": "our DFT code", "energy_above_hull_meV_per_atom": 3, "magnetic_order": "antiferromagnetic"}, "notes_on_the_results": {"notes": ["Within 1.5 eV of the Fermi level the density of states, per eV and atom and averaged over about 0.1 eV, is highest (1.84) at +0.75 eV. It stays above half of that from +0.28 to +1.43 eV. Within 1.5 eV of the Fermi level it is lowest (0.10) at −0.25 eV.", "The remaining notes are on the crystal's structure and ground state.", "Only some starts reach its moments, and DFT often gives such a metal moments that the real one lacks, so this one's may not be real.", "Spin–orbit coupling takes the ground state's density of states at the Fermi level from 0.19 to 0.24 per eV per atom."]}, "run_times": {"this_property": ["Our DFT code, r²SCAN single point with density of states (14 atoms, 9×9×9 k-mesh, 17×17×17 k-mesh for the density of states, spin-polarised): 88 s on 16 vCPUs (Intel Xeon)."]}}